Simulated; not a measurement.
{"material": "amorphous SiO₂/largely crystalline HfO₂ with an oxide layer of 50% Ga and 50% Sc, at 3.6×10¹⁴ cations/cm²", "family": "thinner and thicker dipole layers between amorphous silica and largely crystalline hafnia", "design": {"dopant": "Sc", "codopant": "Ga", "share": 50, "cations": 4}, "added_cations_1e14_per_cm2": {"Ga": 1.81, "Sc": 1.81}, "method": "Learned potentials made this structure. NEP89 quenched the two films, and PET-MAD relaxed them, and then, with every mass set to 25 u, melted the middle of the stack at 5000 K, held it at 3200 K for 4.5 ps, cooled it to 1400 K in 9 ps and then to 100 K, and relaxed it. r²SCAN at 500 eV (PAW, Γ point, dipole correction) then relaxed it for up to 12 steps, towards 0.12 eV/Å. Atoms tagged 0 stayed where the potentials put them, and those tagged 2 moved as one body. The undoped stacks' and crystalline oxides' values were calculated beforehand in the DFT code, with the same PAW files. A threshold shift is the vacuum step of a blank, which is the same stack with a layer of HfO₂, less this stack's. The blank's layer has as many cations as this one. What HSE06 adds to the blank is taken from a blank with eight. No cell was tested for whether bonds still join the silica to the hafnia.", "check_against_measurements": "At this dose the method failed its check. With La, Al and Y, mean shifts from the blank were 0.165 V off, where predicting no shift gives 0.166, though the three came out in the measured order. From the stack with no layer, which wasn't the check's zero, they were 0.05 V off. The measured values were interpolated or scaled from other doses, and the other elements and quantities are unchecked at this one. No measured shift was compared for Ga. Measured with Sc alone, in other stacks: −0.05 V for a whole film of its oxide, with fixed charge taken out (Adachi et al., ECS Transactions 11(4), 157, 2007).", "limits": "There is no silicon channel, gate metal or fixed charge, and the layer was put at the interface by hand. The potentials have no explicit long-range electrostatics. PET-MAD's energies favour large dipoles more than r²SCAN's do, so it probably exaggerates differences between layers. The slab's free faces can set its gap. The melt's height is fixed by an assumed volume for each oxide, which the added thickness mostly repeats.", "note": "This is one small glass. Its step scatters from glass to glass by 0.6 to 1.2 V, depending on the layer, so only the mean of many is a prediction. A state's shares are as the DFT code divides it among the atoms, and another division would give other shares.", "zero_of_the_shifts": "The blank only adds HfO₂ to HfO₂, which should shift nothing, yet its vacuum step lies 0.21 ± 0.05 V from that of the stack with no layer, for an unknown cause. So the zero of these shifts is unsure by about that much, and those from the blank were mostly more negative than the measured ones. This layer's mean shift is negative from the blank and positive from the stack with no layer, so the calculation doesn't show which way it moves a threshold.", "threshold_shift_of_all_cells_V": {"mean": -0.055, "standard_error": 0.077, "cells": 127, "mean_from_the_stack_with_no_layer": 0.153}, "r2SCAN": {"vacuum_step_hafnia_less_silica_eV": -1.393, "slab_gap_eV": 4.181, "highest_filled_state_shares": {"O": 0.93, "Si": 0.0, "Hf": 0.06, "Ga": 0.0, "Sc": 0.01}, "lowest_empty_state_shares": {"O": 0.4, "Si": 0.0, "Hf": 0.59, "Ga": 0.0, "Sc": 0.0}, "threshold_shift_V": -0.029, "largest_force_left_eV_per_angstrom": 0.097, "dopants": {"Ga": {"effective_coordination_number": 3.86, "oxygen_bond_angstrom": 1.823, "share_of_its_oxygens_on_Si": 0.57, "share_of_its_oxygens_on_Hf": 0.29}, "Sc": {"effective_coordination_number": 5.38, "oxygen_bond_angstrom": 2.118, "share_of_its_oxygens_on_Si": 0.36, "share_of_its_oxygens_on_Hf": 0.64}}, "Si_O_Si_bridges": 42, "oxygens_on_one_Si": 12, "O_O_bonds": 0}, "HSE06_on_that_structure": {"vacuum_step_hafnia_less_silica_eV": -1.516, "slab_gap_eV": 5.193}, "structure_from_the_learned_potentials": {"cell_angstrom": [10.5, 10.5, 28.0], "elements": "O Si Si Si O O O Si O O O O O O O Si O O Si Si O O Si O O Si O O Si O Si O Si O Si O O O Si O O O O O Si Si O O O Si O O O O Si O O Si O O O O O Si O Si O Si Si Si O O O O Hf O O O Hf Hf O Hf O Hf Hf O O Hf O O O O Hf O O O O Hf Hf O O O Hf O O Hf O O O O Hf O Hf Hf O O Hf Hf Hf O O O O O O O O O Hf O O Hf Hf Hf Hf O O O O Hf O O O O Ga O O Sc O Sc O O O Ga", "tags": "0001010110010101001110110111000101111000000100001001010101111010110001011212121111122222121211121222222211212221121212112122121111212212112221111111111111", "positions_angstrom": [[7.743, 0.365, 5.764], [9.655, 6.299, 8.383], [7.18, 1.645, 6.639], [8.615, 7.125, 11.126], [1.966, 5.513, 5.966], [2.568, 3.912, 9.891], [10.245, 7.582, 7.598], [2.455, 9.191, 10.523], [1.565, 10.416, 11.108], [6.762, 8.245, 5.57], [7.498, 1.3, 8.217], [1.986, 7.725, 11.083], [8.402, 5.485, 7.732], [5.097, 9.676, 13.766], [0.429, 5.288, 8.304], [0.964, 0.695, 15.758], [3.124, 0.401, 6.99], [3.268, 7.054, 7.728], [2.184, 7.137, 12.626], [1.778, 3.578, 11.277], [7.09, 7.132, 10.661], [9.973, 4.476, 6.012], [5.708, 6.456, 11.158], [8.295, 0.285, 12.636], [5.882, 6.712, 7.557], [10.393, 5.508, 13.029], [9.058, 8.575, 11.597], [7.224, 10.049, 10.315], [1.796, 0.036, 7.86], [5.55, 1.588, 6.44], [4.544, 6.226, 8.315], [0.691, 6.899, 13.262], [3.195, 3.532, 8.407], [9.505, 6.658, 9.907], [3.442, 3.097, 13.832], [9.629, 0.371, 10.327], [10.218, 1.082, 14.84], [1.057, 1.199, 8.755], [6.973, 10.341, 8.766], [4.412, 6.795, 5.43], [4.245, 4.676, 7.933], [9.366, 8.758, 5.578], [4.045, 2.17, 8.516], [6.08, 4.978, 11.664], [7.913, 9.271, 6.159], [8.308, 4.665, 6.335], [7.144, 5.593, 5.531], [2.264, 9.379, 8.906], [2.911, 3.088, 12.318], [2.872, 6.86, 6.151], [5.365, 10.351, 8.408], [4.682, 6.468, 9.913], [7.734, 9.245, 7.807], [3.974, 9.393, 11.157], [6.051, 6.814, 5.945], [0.696, 2.39, 11.042], [7.751, 3.126, 6.309], [8.559, 10.1, 11.264], [4.586, 4.145, 14.329], [5.249, 7.424, 12.439], [9.858, 4.796, 14.352], [1.903, 3.441, 7.395], [8.884, 5.905, 12.269], [0.908, 4.65, 6.872], [0.783, 4.707, 11.932], [4.361, 8.828, 12.639], [0.64, 10.018, 6.889], [0.274, 8.526, 6.398], [4.538, 0.976, 7.558], [0.616, 0.971, 10.312], [1.712, 7.989, 5.76], [1.177, 2.014, 16.841], [8.403, 6.063, 17.846], [2.136, 5.86, 20.749], [7.151, 7.614, 17.068], [10.109, 2.365, 20.542], [0.536, 7.748, 18.677], [2.137, 9.361, 20.752], [4.607, 2.284, 18.436], [4.76, 5.746, 18.336], [6.136, 0.711, 18.899], [10.238, 5.779, 18.407], [8.304, 9.222, 17.677], [3.603, 9.359, 22.149], [6.267, 0.616, 21.047], [7.382, 2.368, 20.75], [4.854, 5.866, 20.565], [6.267, 7.614, 21.047], [7.293, 1.01, 15.225], [4.898, 0.613, 22.522], [5.22, 1.603, 16.605], [7.713, 4.116, 22.566], [10.125, 9.606, 18.364], [2.186, 3.475, 14.798], [3.198, 6.451, 15.778], [7.38, 9.366, 20.752], [8.172, 7.067, 15.546], [3.602, 2.359, 22.149], [8.859, 2.365, 22.13], [10.152, 7.615, 22.496], [7.711, 0.618, 22.565], [10.108, 5.864, 20.542], [3.601, 5.86, 22.147], [4.854, 9.365, 20.566], [0.768, 0.634, 18.999], [4.282, 0.172, 15.284], [2.454, 7.609, 22.565], [0.968, 6.013, 16.826], [2.455, 4.11, 22.565], [4.898, 7.611, 22.522], [1.023, 0.61, 21.03], [7.764, 2.923, 13.434], [1.73, 4.105, 16.555], [1.022, 4.11, 21.027], [0.683, 9.756, 16.625], [2.454, 0.609, 22.57], [10.355, 2.367, 18.388], [8.859, 5.864, 22.129], [8.415, 5.05, 15.828], [5.68, 6.218, 16.673], [10.153, 4.111, 22.498], [6.834, 5.145, 14.437], [10.15, 0.614, 22.498], [4.898, 4.113, 22.523], [8.949, 1.092, 17.95], [4.855, 2.366, 20.566], [0.919, 4.123, 18.961], [5.904, 9.41, 16.81], [4.532, 9.349, 18.418], [3.391, 7.468, 18.441], [2.137, 2.358, 20.751], [2.21, 7.725, 16.855], [1.022, 7.611, 21.027], [8.858, 9.364, 22.13], [7.19, 0.523, 17.138], [7.381, 5.865, 20.75], [2.949, 8.397, 13.377], [2.35, 0.514, 14.99], [7.712, 7.614, 22.564], [6.267, 4.115, 21.048], [10.108, 9.364, 20.542], [4.402, 1.806, 14.086], [5.758, 4.084, 18.935], [5.974, 7.577, 18.911], [7.432, 4.604, 12.812], [3.59, 0.609, 18.654], [3.424, 9.299, 16.633], [6.244, 2.942, 14.971], [9.98, 4.02, 17.067], [4.625, 6.068, 14.405], [7.351, 3.495, 16.452], [3.164, 5.912, 12.916], [3.444, 4.006, 17.686], [8.637, 1.351, 13.999]]}, "structure_after_r2SCAN": {"cell_angstrom": [10.5, 10.5, 28.0], "elements": "O Si Si Si O O O Si O O O O O O O Si O O Si Si O O Si O O Si O O Si O Si O Si O Si O O O Si O O O O O Si Si O O O Si O O O O Si O O Si O O O O O Si O Si O Si Si Si O O O O Hf O O O Hf Hf O Hf O Hf Hf O O Hf O O O O Hf O O O O Hf Hf O O O Hf O O Hf O O O O Hf O Hf Hf O O Hf Hf Hf O O O O O O O O O Hf O O Hf Hf Hf Hf O O O O Hf O O O O Ga O O Sc O Sc O O O Ga", "tags": "0001010110010101001110110111000101111000000100001001010101111010110001011212121111122222121211121222222211212221121212112122121111212212112221111111111111", "positions_angstrom": [[7.743, 0.365, 5.764], [9.655, 6.299, 8.383], [7.18, 1.645, 6.639], [8.567, 7.26, 11.067], [1.966, 5.513, 5.966], [2.543, 3.98, 9.854], [10.245, 7.582, 7.598], [2.412, 9.253, 10.518], [1.487, 10.454, 11.1], [6.762, 8.245, 5.57], [7.498, 1.3, 8.217], [1.971, 7.785, 11.087], [8.402, 5.485, 7.732], [5.015, 9.893, 13.698], [0.429, 5.288, 8.304], [0.877, 1.142, 15.657], [3.124, 0.401, 6.99], [3.268, 7.054, 7.728], [2.113, 7.28, 12.652], [1.715, 3.717, 11.232], [7.026, 7.317, 10.678], [9.973, 4.476, 6.012], [5.645, 6.61, 11.141], [8.287, 0.299, 12.655], [5.882, 6.712, 7.557], [10.31, 5.657, 12.97], [9.125, 8.683, 11.478], [7.208, 10.1, 10.321], [1.796, 0.036, 7.86], [5.55, 1.588, 6.44], [4.544, 6.226, 8.315], [0.6, 7.049, 13.224], [3.195, 3.532, 8.407], [9.429, 6.669, 9.885], [3.316, 3.364, 13.832], [9.571, 0.542, 10.323], [10.135, 1.435, 14.699], [1.057, 1.199, 8.755], [6.973, 10.341, 8.766], [4.412, 6.795, 5.43], [4.245, 4.676, 7.933], [9.366, 8.758, 5.578], [4.045, 2.17, 8.516], [6.001, 5.114, 11.578], [7.913, 9.271, 6.159], [8.308, 4.665, 6.335], [7.144, 5.593, 5.531], [2.264, 9.379, 8.906], [2.859, 3.36, 12.297], [2.872, 6.86, 6.151], [5.365, 10.351, 8.408], [4.633, 6.581, 9.891], [7.734, 9.245, 7.807], [3.917, 9.51, 11.135], [6.051, 6.814, 5.945], [0.7, 2.474, 11.025], [7.751, 3.126, 6.309], [8.552, 10.197, 11.246], [4.43, 4.371, 14.496], [5.147, 7.552, 12.428], [9.728, 5.003, 14.303], [1.903, 3.441, 7.395], [8.813, 6.062, 12.22], [0.908, 4.65, 6.872], [0.683, 4.844, 11.864], [4.296, 8.98, 12.623], [0.64, 10.018, 6.889], [0.274, 8.526, 6.398], [4.538, 0.976, 7.558], [0.59, 1.051, 10.306], [1.712, 7.989, 5.76], [0.986, 2.491, 16.687], [8.136, 6.534, 17.657], [1.915, 6.374, 20.538], [6.97, 8.082, 16.822], [9.888, 2.878, 20.332], [0.357, 8.223, 18.495], [1.916, 9.874, 20.541], [4.422, 2.722, 18.227], [4.453, 6.172, 18.07], [5.98, 1.237, 18.731], [9.977, 6.264, 18.21], [8.131, 9.678, 17.418], [3.381, 9.873, 21.938], [6.046, 1.13, 20.836], [7.161, 2.881, 20.539], [4.633, 6.379, 20.354], [6.046, 8.128, 20.837], [7.141, 1.266, 15.039], [4.676, 1.127, 22.311], [5.111, 2.042, 16.416], [7.492, 4.63, 22.355], [9.922, 10.127, 18.184], [2.023, 3.811, 14.716], [2.963, 6.453, 16.103], [7.158, 9.879, 20.542], [7.901, 7.405, 15.301], [3.381, 2.872, 21.938], [8.638, 2.878, 21.919], [9.93, 8.128, 22.286], [7.49, 1.131, 22.354], [9.886, 6.377, 20.331], [3.38, 6.373, 21.936], [4.633, 9.878, 20.355], [0.596, 1.128, 18.812], [4.226, 0.478, 15.183], [2.233, 8.122, 22.355], [0.568, 6.564, 16.545], [2.233, 4.623, 22.354], [4.676, 8.124, 22.312], [0.801, 1.123, 20.819], [7.681, 3.081, 13.211], [1.606, 4.694, 16.393], [0.801, 4.623, 20.817], [0.583, 10.189, 16.519], [2.233, 1.123, 22.359], [10.189, 2.867, 18.188], [8.638, 6.377, 21.919], [8.22, 5.392, 15.707], [5.47, 6.683, 16.43], [9.932, 4.625, 22.287], [6.703, 5.319, 14.274], [9.929, 1.128, 22.287], [4.676, 4.627, 22.313], [8.818, 1.521, 17.797], [4.634, 2.88, 20.356], [0.752, 4.666, 18.741], [5.693, 9.92, 16.634], [4.325, 9.725, 18.225], [3.122, 7.94, 18.398], [1.916, 2.872, 20.541], [1.926, 8.126, 16.827], [0.8, 8.124, 20.817], [8.637, 9.877, 21.919], [7.037, 1.026, 16.993], [7.16, 6.378, 20.54], [2.881, 8.554, 13.381], [2.299, 0.958, 14.963], [7.491, 8.128, 22.353], [6.046, 4.629, 20.837], [9.886, 9.878, 20.332], [4.334, 2.08, 13.926], [5.549, 4.606, 18.706], [5.748, 8.076, 18.665], [7.384, 4.766, 12.671], [3.424, 1.013, 18.33], [3.283, 9.49, 16.371], [6.148, 3.182, 14.785], [9.723, 4.51, 16.969], [4.538, 6.274, 14.487], [7.259, 3.728, 16.299], [3.057, 6.068, 13.063], [3.227, 4.348, 17.604], [8.541, 1.559, 13.864]]}, "run_times": ["melt and quench of 2 cells with the learned potential PET-MAD, 64 runs (154 atoms): 1,962 to 5,348 s each on 4 vCPUs (AMD EPYC, Intel Xeon).", "r²SCAN relaxation, 128 runs (154 atoms): 89 to 797 s each on 16 vCPUs (AMD EPYC, Intel Xeon).", "HSE06 single point, 4 runs (154 atoms): 390 to 873 s each on 16 vCPUs (AMD EPYC, Intel Xeon)."]}